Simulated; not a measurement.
{"formula": "Er3Al5O12", "space_group": "Ia-3d", "property": "relaxed structure and ground state", "method": {"name": "PBE", "program": "our DFT code", "in_general": "The crystal is relaxed with density functional theory in our DFT code, a plane-wave PAW code, using PBE, a GGA functional, with spin. DFT starts from a learned potential's guess (PET-MAD or PET-OMat) where that lies near the starting structure, and from the starting structure too where the guess goes far. A few collinear magnetic orders are tried wherever a moment survives, and the relaxation keeps the starting symmetry unless such an order lowers it. All this is at 0 K, for perfectly ordered crystals, without zero-point energy, spin–orbit coupling, a Hubbard U or long-range dispersion forces.", "caveats": ["Holding 4f in the core can leave false steps in formation energy against La and Lu, which keep it in the valence. We haven't measured them in PBE. A frozen 4f shell overstates the lanthanides' contraction. In our r²SCAN tests against measured cells, insulators' volumes were typically 2% too large with Pr or Nd and 1 to 2% too small with Dy to Tm, against 0.5% too large with Y, La or Lu.", "Our PAW files hold the 4f electrons of Er in the core, as those of a trivalent ion, so its 4f moments and levels are left out unless a method treats that shell by name."]}, "notes": ["Er is calculated as trivalent, with its 4f electrons held in the core, so their moment and levels are left out. Its PAW file is pslibrary's, regenerated by Quantum ESPRESSO 7.5's atomic code with an added f projector that was set by agreement with VASP.", "Holding 4f in the core can leave false steps in formation energy against La and Lu, which keep it in the valence. We haven't measured them in PBE. A frozen 4f shell overstates the lanthanides' contraction. In our r²SCAN tests against measured cells, insulators' volumes were typically 2% too large with Pr or Nd and 1 to 2% too small with Dy to Tm, against 0.5% too large with Y, La or Lu."], "structure": {"cell": {"a": 12.047}, "sites": [["Er", "24c", 0.125, 0, 0.25], ["Al", "16a", 0, 0, 0], ["Al", "24d", 0.375, 0, 0.25], ["O", "96h", 0.0297, 0.0514, 0.6495]], "relaxed_in": "PBE", "starting_structure": "a measured one from the Crystallography Open Database", "before_relaxation": {"space_group": "Ia-3d", "cell": {"a": 11.983}, "sites": [["Er", "24c", 0.125, 0, 0.25], ["Al", "16a", 0, 0, 0], ["Al", "24d", 0.375, 0, 0.25], ["O", "96h", 0.0303, 0.051, 0.649]]}}, "values": {"volume_Å3_per_atom": 10.93, "density_g_per_cm3": 6.3, "formation_energy_eV_per_atom": -3.267, "band_gap_eV": 4.79, "least_direct_gap_eV": 4.79, "magnetic_order_without_4f_moments": "none"}, "measured": ["Measured at 295 K: a = 11.983 Å (Dobrzycki et al., Inorganic Chemistry, 2004; COD 4312132). The relaxed volume is 1.6% larger. In the measured cell, the relaxed fractional coordinates put every atom within 0.02 Å of its measured place."], "notes_on_the_results": {"notes": ["Relaxed Er₃Al₅O₁₂: space group Ia-3d, 80 atoms in the primitive cell, 10.93 Å³ per atom, 6.30 g/cm³", "Neighbours: Er has 8 O (4 at 2.31 and 4 at 2.44 Å). Al1 has 6 O at 1.94 Å [AlO₆ octahedron, angles 86 to 94°]. Al2 has 4 O at 1.78 Å [AlO₄ tetrahedron, angles 100 to 115°]. O has 2 Al at 1.78 and 1.94 Å (130° apart) and 2 Er at 2.31 and 2.44 Å. The shortest Er–Al distance is 3.01 Å, Al–Al 3.37 Å and Er–Er 3.69 Å.", "Formation energy: −3.267 eV per atom, from hcp Er (space group P6_3/mmc), fcc Al (space group Fm-3m) and O₂ molecules.", "Magnetism: no moments survive from a start with parallel spins. Er's 4f moment is left out, since its 4f electrons are held in the core.", "Band gap (PBE): 4.79 eV, direct, at Γ."]}, "run_times": {"this_calculation": ["The learned potential PET-OMat, first guess at the structure, which DFT may not use (80 atoms): 11 s on 4 vCPUs (Intel Xeon).", "Our DFT code, PBE single point, 2 runs (80 atoms): 15 s (3×3×3 k-mesh, spin-polarised) and 19 s (4×4×4 k-mesh) on 16 vCPUs.", "Our DFT code, PBE relaxation (80 atoms, 3×3×3 k-mesh, 5 steps): 49 s on 16 vCPUs (Intel Xeon).", "Our DFT code, PBE single point with band energies, 3 runs (80 atoms, 3×3×3 k-mesh): from 14 s to 33 s (both of those: bands at 8 k-points) on 16 vCPUs, summing to 63 s.", "Together these used 40 vCPU-minutes."]}}